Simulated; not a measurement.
{"series": "Monolayers with Re on the site of a cation beside P on the site of an anion", "what_changes": "the host", "about": "These values are gathered from the members' own records, and the series may have further members that aren't given here. A pair of members is compared in the methods that have both. The methods disagree on it if two put it in opposite orders, each by more than any stated margin, and it's otherwise too close to tell if one is within that margin. Signs are counted likewise. A percentage is null where the mean size is within the margin. Agreement between methods doesn't show that they're right.", "quantities": [{"quantity": "the neutral defect's formation energy, with every element from its own phase, in eV", "methods_and_checks": ["Plane-wave DFT, of single defects or pairs in free-standing monolayers, in cells of 72 to 252 sites at Γ, with no spin–orbit coupling. Each charge's lowest shape and spin was searched for, and charged cells are corrected to a lone defect. HSE06, r²SCAN+rVV10 and rev-vdW-DF2 are relaxed on their own lattices. The screened hybrid, whose exact exchange follows the sheet's screening, is a single point on HSE06's structure. X_Y is X on a site of Y, v a vacancy, ad an adatom and i an interstitial. The levels missed their lab check, by about 15% of the gap against 12 that were measured on substrates, and ordered those no better than chance. HSE06's type of doping was right in 24 of 26 cases. No formation energy was checked against a measurement."], "members": [{"member": "Re_Mo–P_S in MoS₂", "note": "Its reservoir is a metal that HSE06 suits poorly.", "HSE06": 2.02, "r²SCAN+rVV10": 2.22, "rev-vdW-DF2": 2.1}, {"member": "Re_W–P_Se in WSe₂", "note": "Its reservoir is a metal that HSE06 suits poorly.", "HSE06": 1.36, "r²SCAN+rVV10": 1.43, "rev-vdW-DF2": 1.33}, {"member": "Re_Mo–P_Se in MoSe₂", "note": "Its reservoir is a metal that HSE06 suits poorly.", "HSE06": 1.74, "r²SCAN+rVV10": 1.89, "rev-vdW-DF2": 1.71}, {"member": "Re_Mo–P_Te in MoTe₂", "note": "Its reservoir is a metal that HSE06 suits poorly.", "HSE06": 1.09, "r²SCAN+rVV10": 1.18, "rev-vdW-DF2": 1.04}], "agreement": {"margin": 0.1, "all methods": {"on_each_member's_sign": {"agree": 4, "disagree": 0}, "on_each_pair's_order": {"agree": 6, "disagree": 0}}, "r²SCAN+rVV10 against HSE06": {"on_each_member's_sign": {"agree": 4, "disagree": 0}, "on_each_pair's_order": {"agree": 6, "disagree": 0}, "mean_difference": 0.127, "mean_absolute_difference_as_percent_of_the_mean_size": 8.2, "mean_absolute_difference_in_changes_between_members_as_percent_of_their_mean_size": 14.2}, "rev-vdW-DF2 against HSE06": {"on_each_member's_sign": {"agree": 4, "disagree": 0}, "on_each_pair's_order": {"agree": 6, "disagree": 0}, "mean_difference": -0.0075, "mean_absolute_difference_as_percent_of_the_mean_size": 3.1, "mean_absolute_difference_in_changes_between_members_as_percent_of_their_mean_size": 12.3}}}, {"quantity": "the (+1/0) level, in eV above the middle of each method's own gap", "methods_and_checks": ["Plane-wave DFT, of single defects or pairs in free-standing monolayers, in cells of 72 to 252 sites at Γ, with no spin–orbit coupling. Each charge's lowest shape and spin was searched for, and charged cells are corrected to a lone defect. HSE06, r²SCAN+rVV10 and rev-vdW-DF2 are relaxed on their own lattices. The screened hybrid, whose exact exchange follows the sheet's screening, is a single point on HSE06's structure. X_Y is X on a site of Y, v a vacancy, ad an adatom and i an interstitial. The levels missed their lab check, by about 15% of the gap against 12 that were measured on substrates, and ordered those no better than chance. HSE06's type of doping was right in 24 of 26 cases. No formation energy was checked against a measurement."], "members": [{"member": "Re_Mo–P_S in MoS₂", "note": "HSE06's gap is 2.22 eV.", "HSE06": -1.34, "screened hybrid": -1.3}, {"member": "Re_W–P_Se in WSe₂", "note": "HSE06's gap is 2.08 eV.", "HSE06": -1.39, "screened hybrid": -1.34}, {"member": "Re_Mo–P_Se in MoSe₂", "note": "HSE06's gap is 1.98 eV.", "HSE06": -1.18, "screened hybrid": -1.13, "r²SCAN+rVV10": -1.08}, {"member": "Re_Mo–P_Te in MoTe₂", "note": "HSE06's gap is 1.57 eV.", "HSE06": -0.81, "screened hybrid": -0.77, "r²SCAN+rVV10": -0.74, "rev-vdW-DF2": -0.78}], "agreement": {"margin": 0.1, "all methods": {"on_each_member's_sign": {"agree": 4, "disagree": 0}, "on_each_pair's_order": {"agree": 5, "disagree": 0, "too_close_to_tell": 1}}, "screened hybrid against HSE06": {"on_each_member's_sign": {"agree": 4, "disagree": 0}, "on_each_pair's_order": {"agree": 5, "disagree": 0, "too_close_to_tell": 1}, "mean_difference": 0.045, "mean_absolute_difference_as_percent_of_the_mean_size": 3.8, "mean_absolute_difference_in_changes_between_members_as_percent_of_their_mean_size": 2.1}, "r²SCAN+rVV10 against HSE06": {"on_each_member's_sign": {"agree": 2, "disagree": 0}, "on_each_pair's_order": {"agree": 1, "disagree": 0}, "mean_difference": 0.085, "mean_absolute_difference_as_percent_of_the_mean_size": 8.5, "mean_absolute_difference_in_changes_between_members_as_percent_of_their_mean_size": 8.1}}}, {"quantity": "the (0/-1) level, in eV above the middle of each method's own gap", "methods_and_checks": ["Plane-wave DFT, of single defects or pairs in free-standing monolayers, in cells of 72 to 252 sites at Γ, with no spin–orbit coupling. Each charge's lowest shape and spin was searched for, and charged cells are corrected to a lone defect. HSE06, r²SCAN+rVV10 and rev-vdW-DF2 are relaxed on their own lattices. The screened hybrid, whose exact exchange follows the sheet's screening, is a single point on HSE06's structure. X_Y is X on a site of Y, v a vacancy, ad an adatom and i an interstitial. The levels missed their lab check, by about 15% of the gap against 12 that were measured on substrates, and ordered those no better than chance. HSE06's type of doping was right in 24 of 26 cases. No formation energy was checked against a measurement."], "members": [{"member": "Re_Mo–P_S in MoS₂", "note": "No such level was found in or near the gap."}, {"member": "Re_W–P_Se in WSe₂", "note": "HSE06's gap is 2.08 eV.", "HSE06": 1.04, "screened hybrid": 1.04, "r²SCAN+rVV10": 1.01, "rev-vdW-DF2": 0.99}, {"member": "Re_Mo–P_Se in MoSe₂", "note": "HSE06's gap is 1.98 eV. In HSE06 and the screened hybrid the perfect sheet's own level for trapped electrons is deeper than this one or within 0.2 eV of it, so in this step the defect holds them little better, if at all.", "HSE06": 1.08, "screened hybrid": 1.1}, {"member": "Re_Mo–P_Te in MoTe₂", "note": "HSE06's gap is 1.57 eV.", "HSE06": 0.63, "screened hybrid": 0.69, "r²SCAN+rVV10": 0.66, "rev-vdW-DF2": 0.71}], "agreement": {"margin": 0.1, "all methods": {"on_each_member's_sign": {"agree": 3, "disagree": 0}, "on_each_pair's_order": {"agree": 2, "disagree": 0, "too_close_to_tell": 1}}, "screened hybrid against HSE06": {"on_each_member's_sign": {"agree": 3, "disagree": 0}, "on_each_pair's_order": {"agree": 2, "disagree": 0, "too_close_to_tell": 1}, "mean_difference": 0.0267, "mean_absolute_difference_as_percent_of_the_mean_size": 2.9, "mean_absolute_difference_in_changes_between_members_as_percent_of_their_mean_size": 13.3}, "r²SCAN+rVV10 against HSE06": {"on_each_member's_sign": {"agree": 2, "disagree": 0}, "on_each_pair's_order": {"agree": 1, "disagree": 0}, "mean_difference": 0.0, "mean_absolute_difference_as_percent_of_the_mean_size": 3.6, "mean_absolute_difference_in_changes_between_members_as_percent_of_their_mean_size": 14.6}, "rev-vdW-DF2 against HSE06": {"on_each_member's_sign": {"agree": 2, "disagree": 0}, "on_each_pair's_order": {"agree": 1, "disagree": 0}, "mean_difference": 0.015, "mean_absolute_difference_as_percent_of_the_mean_size": 7.8, "mean_absolute_difference_in_changes_between_members_as_percent_of_their_mean_size": 31.7}}}]}